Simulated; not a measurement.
{"formula": "MgNi2Zn", "space_group": "I4/mmm", "property": "electric field gradients and quadrupole couplings", "method": {"name": "r²SCAN", "program": "our DFT code", "known_error": "In our tests on 74 crystals, 83 quadrupole couplings of various elements lay typically 10% from the measured ones, and within 25% four times in five, though small ones can be far off."}, "notes": ["The gradients are for atoms at rest. Vzz is the tensor's principal value of largest size. A coupling is the size of eQVzz/h, for the isotope's tabulated quadrupole moment Q (Stone, IAEA, INDC(NDS)-0833, 2021).", "The gradient at Ni is less sure than the known error says. In our repeats of gradients over 0.3 × 10²¹ V/m² that passed our other checks, our DFT code's and VASP's sizes differed by over a quarter at 17 of 48 sites of Ni and 12 of 44 of Ir, against 4% of all others."], "caution": "Some of these results are doubtful; see the notes after them.", "values": {"sites": {"Mg": {"Vzz_1e21_V_per_m2": -0.23, "asymmetry": 0.0, "isotope": "25Mg", "quadrupole_coupling_size_MHz": 1.11, "highest_NQR_line_MHz": 0.333}, "Ni": {"Vzz_1e21_V_per_m2": 1.2, "asymmetry": 0.0, "isotope": "61Ni", "quadrupole_coupling_size_MHz": 4.69, "highest_NQR_line_MHz": 2.35}, "Zn": {"Vzz_1e21_V_per_m2": -1.28, "asymmetry": 0.0, "Vzz_axis": "along c", "isotope": "67Zn", "quadrupole_coupling_size_MHz": 3.77, "highest_NQR_line_MHz": 1.13}}}, "structure": {"cell": {"a": 3.955, "c": 6.345}, "sites": [["Mg", "2a", 0, 0, 0], ["Ni", "4d", 0, 0.5, 0.25], ["Zn", "2b", 0, 0, 0.5]], "relaxed_in": "r²SCAN", "starting_structure": "a calculated one from the Alexandria database"}, "ground_state": {"method": "r²SCAN", "program": "our DFT code", "energy_above_hull_meV_per_atom": 46, "magnetic_order": "none"}, "notes_on_the_results": {"notes": ["At Mg and Ni, a coarser mesh of k-points may change the gradient by up to a quarter, or by 0.04 × 10²¹ V/m² where it is small."]}, "run_times": {"this_property": ["Our DFT code, r²SCAN single point with electric field gradients (4 atoms, 28×28×28 k-mesh): 21 s on 16 vCPUs (AMD EPYC).", "Our DFT code, r²SCAN single point with electric field gradients (4 atoms, 8,192 k-points): 31 s on 4 vCPUs (AMD EPYC).", "Together these used 7.7 vCPU-minutes."]}}